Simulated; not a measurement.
{"formula": "Sc4RhZn2Al", "space_group": "R-3m", "property": "plasma frequency and Fermi velocity", "method": {"name": "r²SCAN", "program": "The DFT code and BoltzTraP2 26.3.1", "known_error": "In our tests on 28 metals, its plasma frequencies missed the measured ones by 13% in the median and were mostly too high, most of all in the magnets Fe and FeSn, at 1.7 and 2.6 times the measured."}, "notes": ["BoltzTraP2 interpolated the bands from 396 irreducible k-points. The sums over the Fermi surface are at 300 K, without spin–orbit coupling. The plasma frequency is Drude's, unscreened. All electrons are taken to have one mean free path λ, which isn't calculated. Correlations that make electrons heavier are left out."], "structure": {"cell": {"a": 4.692, "c": 22.864}, "sites": [["Sc", "6c", 0, 0, 0.1195], ["Sc", "6c", 0, 0, 0.3709], ["Rh", "3a", 0, 0, 0], ["Zn", "6c", 0, 0, 0.2452], ["Al", "3b", 0, 0, 0.5]], "relaxed_in": "r²SCAN", "starting_structure": "a calculated one from the Alexandria database"}, "values": {"plasma_frequency_eV": 3.34, "rms_fermi_velocity_1e5_m_per_s": 3.66, "resistivity_times_mean_free_path_1e-16_ohm_m2": 18.0, "lowest_plasma_frequency_eV": 3.16, "highest_plasma_frequency_eV": 3.42, "resistivity_times_mean_free_path_along_best_axis_1e-16_ohm_m2": 17.0, "resistivity_times_mean_free_path_along_worst_axis_1e-16_ohm_m2": 20.2}, "ground_state": {"method": "r²SCAN", "program": "dft", "energy_above_hull_meV_per_atom": 10, "magnetic_order": "none"}, "notes_on_the_results": {"notes": ["The plasma frequency is 3.42 eV in the ab plane and 3.16 along c, with a root mean square of 3.34. On their own k-mesh, these sums have 0.58 states per eV and atom at the Fermi level.", "The resistivity times λ is 17.0 × 10⁻¹⁶ Ω m² in the ab plane and 20.2 along c, with a harmonic mean of 18.0."]}, "run_times": {"this_property": ["r²SCAN single point with band energies, 2 runs (8 atoms, 338 k-points): 14 s (bands at 58 k-points) and 18 s (bands at 144 k-points) on 4 vCPUs (AMD EPYC).", "r²SCAN single point with band energies, 3 runs (8 atoms, 338 k-points): from 12 s (bands at 320 k-points) to 13 s (bands at 396 k-points) on 16 vCPUs (AMD EPYC), summing to 38 s.", "BoltzTraP2, band interpolation and Boltzmann transport, 3 runs (8 atoms, 5 bands): from 2 s (58 irreducible k-points) to 3 s (396 irreducible k-points) on 4 vCPUs (AMD EPYC), summing to 8 s.", "Together these used 13 vCPU-minutes."]}}